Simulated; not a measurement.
{"material": "Fm-3m La(100) on I4₁md NbAs(001)", "family": "joints between two conductors", "design": {"substrate": "NbAs", "film": "La Fm-3m", "fit": 1}, "method": "One abrupt interface between two stoichiometric slabs in vacuum, at 0 K, with the film strained to the substrate. Indices are on the axes of each space group's standard setting. Each crystal was relaxed beforehand in r²SCAN+rVV10 in VASP. The learned potential PET-MAD ranked its faces and endings, and with D3 chose the arrangement, and but for magnetic metals and some other magnets set the film's thinning and inner displacements and each slab's far face, which DFT holds as they are. On earlier builds of our DFT code (PAW, 480 eV, dipole correction), r²SCAN+rVV10 first relaxed up to 6 Å on each side of the interface, and the same atoms of each slab alone, for up to three pairs of endings. The reported pair is the one that then had the highest work of separation less the cost of its two cuts, which is the potential's less what the bare slabs gain in DFT. The (001) of NbAs is cut with its metal outermost. Wherever its bare slab's outer plane isn't yet wholly of As, the method starts that slab again with its outer bilayer slid and turned over, so that each Nb lies over an atom of As in the next bilayer, and each As over one of Nb. The film is then joined to the substrate again. PET-MAD, with D3, tries 48 placings of the two relaxed slabs as rigid bodies, and r²SCAN+rVV10 relaxes the best. That cell ends 0.90 J/m² below the first, so it's reported, and its positions from the learned potential are that placing's. In the reported joined cell, NbAs's outer plane is wholly of As. The other bare slab is the search's own, and may not be its lowest.", "check_against_measurements": {"summary": "The works were compared with published values for 30 pairs. The 6 pairs of solid elements, whose values rest on estimated surface energies, were 0.27 J/m² off (root mean square), but the 24 of a metal on a carbide, nitride or boride, mostly measured as liquid drops and then raised by 28% (the median by which the solid metals' calculated surface energies exceed their liquids' measured surface tensions), were 1.3 J/m² too high on average, and their differences hardly beat predicting none (1.15 against 1.26 J/m²). The work functions of 41 faces, nearly all of elements, were 0.31 eV off, and 0.11 eV too low on average. Works between other compounds, and the distance, are unchecked. About a fifth of the library was added after this comparison: most of its magnets, ordered alloys and semimetals, every crystal of over 24 atoms, and those with Pr, Nd or a noble gas.", "properties": {"work of separation": {"bar": "missed, with an error in a change of 1.18 J/m², against a bar of 0.45 and 1.44 for predicting no change", "least_change_taken_as_resolved": "1.45 J/m²"}, "contact potential": {"bar": "missed, with an error in a change of 0.41 eV, against a bar of 0.30 and 0.82 for predicting no change", "least_change_taken_as_resolved": "0.45 eV"}}}, "warnings": ["Nothing tests how far the two crystals would react in time, or whether this interface could be grown. Other faces, endings or oxygen contents can give very different values."], "caution": "Some of these results are doubtful; see the notes after them.", "substrate": {"formula": "NbAs", "space_group": "I4_1md", "lattice_lengths_A": [3.454, 3.454, 11.718], "face": "(001)", "cells_in_the_ending": 1, "outer_planes_before_relaxing": "Nb, As at 1.0 Å, Nb at 2.9 Å", "on_the_relaxed_bare_face": "each element's outermost atom lies at a depth of 0.0 Å for As and 1.0 Å for Nb", "bare_work_function_eV": 4.46}, "film": {"formula": "La", "space_group": "Fm-3m", "lattice_lengths_A": [5.255, 5.255, 5.255], "face": "(100)", "cells_in_the_ending": 1, "outer_planes_before_relaxing": "La, La at 2.6 Å", "note": "The lattice lengths are the unstrained crystal's, and the bare levels the strained film's.", "bare_work_function_eV": 2.9}, "fit": "8 cells of La(100) on 9 of NbAs(001), with [010] along [010], in 107.3 Å² and 112 atoms; the film is strained by −1.4% and −1.4% in the plane", "values": {"work_of_separation_J_per_m2": 2.12, "shortest_distance_across_A": 2.93, "contact_potential_eV": -1.56}, "standard_errors": {}, "definitions": {"work_of_separation_J_per_m2": "The energy to part the interface into two relaxed slabs, with the film still strained.", "shortest_distance_across_A": "The shortest distance between an atom of the substrate and one of the film.", "contact_potential_eV": "The film's work function less the substrate's, on the bare faces that join."}, "search": ["the learned potential PET-MAD, with D3's dispersion, relaxed 32 placings, and has a work of separation of 3.12 J/m² for the first joined cell, against its own bare slabs", "NbAs ends, before relaxing and in one cell of its face, in Nb, As at 1.0 Å, Nb at 2.9 Å"], "other_endings": [], "bonding": "shortest distance across 2.93 Å (La–As, the film's atom first); contacts within 1.17 times their covalent radii and 0.7 Å of both atoms' shortest: La–As 22.4 per nm² at 2.93–3.42 Å, La–Nb 3.7 per nm² at 3.22–3.24 Å", "structure": {"cell_A": [[10.361, 0.0, 0.0], [0.0, 10.361, 0.0], [0.0, 0.0, 35.84]], "symbols": "As Nb As Nb As Nb As Nb As Nb As Nb As Nb As Nb As Nb As Nb As Nb As Nb As Nb As Nb As Nb As Nb As Nb As Nb As Nb As Nb As Nb As Nb As Nb As Nb As Nb As Nb As Nb As Nb As Nb As Nb As Nb As Nb As Nb As Nb As Nb As Nb La La La La La La La La La La La La La La La La La La La La La La La La La La La La La La La La La La La La La La La La", "substrate_atoms": 72, "positions_from_the_learned_potential_A": [[1.72, 1.72, 6.75], [0.0, 10.35, 7.68], [0.0, 1.72, 9.67], [1.73, 10.36, 10.65], [0.0, 10.36, 12.58], [1.73, 1.72, 13.54], [1.73, 1.72, 16.34], [0.0, 10.36, 15.34], [1.72, 5.17, 6.75], [0.0, 3.45, 7.68], [0.0, 5.17, 9.67], [1.73, 3.45, 10.65], [0.0, 3.45, 12.58], [1.73, 5.18, 13.54], [5.18, 5.18, 16.34], [6.91, 3.45, 15.34], [1.72, 8.63, 6.75], [0.0, 6.9, 7.68], [0.0, 8.63, 9.67], [1.73, 6.9, 10.65], [0.0, 6.9, 12.58], [1.73, 8.63, 13.54], [5.18, 8.63, 16.34], [3.46, 6.9, 15.34], [5.18, 1.72, 6.75], [3.45, 10.35, 7.68], [3.45, 1.72, 9.67], [5.18, 10.36, 10.65], [3.45, 10.36, 12.58], [5.18, 1.72, 13.54], [1.73, 5.18, 16.34], [3.45, 10.36, 15.34], [5.18, 5.17, 6.75], [3.45, 3.45, 7.68], [3.45, 5.17, 9.67], [5.18, 3.45, 10.65], [3.45, 3.45, 12.58], [5.18, 5.18, 13.54], [8.64, 1.72, 16.34], [0.0, 6.9, 15.34], [5.18, 8.63, 6.75], [3.45, 6.9, 7.68], [3.45, 8.63, 9.67], [5.18, 6.9, 10.65], [3.45, 6.9, 12.58], [5.18, 8.63, 13.54], [5.18, 1.72, 16.34], [0.0, 3.45, 15.34], [8.63, 1.72, 6.75], [6.91, 10.35, 7.68], [6.91, 1.72, 9.67], [8.64, 10.36, 10.65], [6.91, 10.36, 12.58], [8.64, 1.72, 13.54], [1.73, 8.63, 16.34], [6.91, 10.36, 15.34], [8.63, 5.17, 6.75], [6.91, 3.45, 7.68], [6.91, 5.17, 9.67], [8.64, 3.45, 10.65], [6.91, 3.45, 12.58], [8.64, 5.18, 13.54], [8.64, 5.18, 16.34], [6.91, 6.9, 15.34], [8.63, 8.63, 6.75], [6.91, 6.9, 7.68], [6.91, 8.63, 9.67], [8.64, 6.9, 10.65], [6.91, 6.9, 12.58], [8.64, 8.63, 13.54], [8.64, 8.63, 16.34], [3.46, 3.45, 15.34], [9.53, 5.24, 29.09], [9.54, 2.65, 26.7], [9.55, 5.25, 23.89], [9.52, 2.67, 21.4], [9.56, 5.26, 18.93], [4.35, 5.24, 29.09], [4.36, 2.65, 26.7], [4.37, 5.25, 23.89], [4.4, 2.68, 21.38], [4.35, 5.26, 18.93], [6.94, 2.65, 29.09], [6.95, 0.06, 26.7], [6.96, 2.66, 23.89], [6.96, 0.05, 21.41], [6.96, 2.66, 18.98], [9.53, 0.06, 29.09], [9.54, 7.83, 26.7], [9.55, 0.07, 23.89], [9.58, 7.85, 21.39], [9.54, 0.08, 18.93], [1.76, 2.65, 29.09], [1.77, 0.06, 26.7], [1.78, 2.66, 23.89], [1.78, 0.11, 21.36], [1.78, 2.68, 18.98], [4.35, 0.06, 29.09], [4.36, 7.83, 26.7], [4.37, 0.07, 23.89], [4.34, 7.85, 21.39], [4.38, 0.08, 18.93], [6.94, 7.83, 29.09], [6.95, 5.24, 26.7], [6.96, 7.84, 23.89], [6.96, 5.29, 21.36], [6.96, 7.86, 18.98], [1.76, 7.83, 29.09], [1.77, 5.24, 26.7], [1.78, 7.84, 23.89], [1.78, 5.23, 21.41], [1.78, 7.84, 18.98]], "relaxed_positions_A": [[1.72, 1.72, 6.75], [0.0, 10.35, 7.68], [0.0, 1.72, 9.67], [1.73, 10.36, 10.65], [0.01, 10.35, 12.56], [1.73, 1.74, 13.57], [1.73, 1.61, 16.43], [-0.01, 10.36, 15.21], [1.72, 5.17, 6.75], [0.0, 3.45, 7.68], [0.0, 5.17, 9.67], [1.73, 3.45, 10.65], [0.01, 3.46, 12.63], [1.73, 5.17, 13.66], [5.3, 5.18, 16.41], [6.9, 3.44, 15.21], [1.72, 8.63, 6.75], [0.0, 6.9, 7.68], [0.0, 8.63, 9.67], [1.73, 6.9, 10.65], [0.01, 6.89, 12.63], [1.73, 8.61, 13.57], [5.18, 8.61, 16.29], [3.42, 6.88, 15.47], [5.18, 1.72, 6.75], [3.45, 10.35, 7.68], [3.45, 1.72, 9.67], [5.18, 10.36, 10.65], [3.45, 10.36, 12.56], [5.19, 1.72, 13.51], [1.73, 5.17, 16.66], [3.46, 10.35, 15.21], [5.18, 5.17, 6.75], [3.45, 3.45, 7.68], [3.45, 5.17, 9.67], [5.18, 3.45, 10.65], [3.45, 3.46, 12.63], [5.17, 5.18, 13.56], [8.63, 1.74, 16.3], [0.03, 6.87, 15.47], [5.18, 8.63, 6.75], [3.45, 6.9, 7.68], [3.45, 8.63, 9.67], [5.18, 6.9, 10.65], [3.45, 6.89, 12.63], [5.19, 8.63, 13.51], [5.16, 1.72, 16.3], [0.04, 3.47, 15.47], [8.63, 1.72, 6.75], [6.91, 10.35, 7.68], [6.91, 1.72, 9.67], [8.64, 10.36, 10.65], [6.91, 10.36, 12.58], [8.63, 1.72, 13.51], [1.73, 8.74, 16.43], [6.91, 10.35, 15.34], [8.63, 5.17, 6.75], [6.91, 3.45, 7.68], [6.91, 5.17, 9.67], [8.64, 3.45, 10.65], [6.91, 3.47, 12.55], [8.65, 5.17, 13.56], [8.52, 5.17, 16.41], [6.91, 6.91, 15.21], [8.63, 8.63, 6.75], [6.91, 6.9, 7.68], [6.91, 8.63, 9.67], [8.64, 6.9, 10.65], [6.91, 6.88, 12.55], [8.63, 8.63, 13.51], [8.65, 8.63, 16.3], [3.43, 3.48, 15.47], [9.49, 5.16, 29.58], [9.5, 2.58, 27.19], [9.5, 5.18, 24.38], [9.42, 2.51, 21.75], [9.88, 5.09, 19.0], [4.31, 5.16, 29.58], [4.32, 2.58, 27.19], [4.32, 5.18, 24.38], [4.43, 2.5, 21.73], [3.93, 5.25, 19.0], [6.9, 2.57, 29.58], [6.91, -0.01, 27.19], [6.91, 2.59, 24.38], [6.93, -0.01, 21.37], [6.86, 2.95, 18.4], [9.49, -0.02, 29.58], [9.5, 7.76, 27.19], [9.5, -0.0, 24.38], [9.43, 7.82, 21.75], [9.89, 0.05, 18.4], [1.72, 2.57, 29.58], [1.73, -0.01, 27.19], [1.73, 2.59, 24.38], [1.71, -0.0, 21.63], [1.8, 2.99, 19.03], [4.31, -0.02, 29.58], [4.32, 7.76, 27.19], [4.32, -0.0, 24.38], [4.38, 7.88, 21.74], [3.94, -0.06, 18.41], [6.9, 7.75, 29.58], [6.91, 5.17, 27.19], [6.91, 7.77, 24.38], [6.9, 5.2, 21.62], [6.95, 7.39, 18.4], [1.72, 7.75, 29.58], [1.73, 5.17, 27.19], [1.73, 7.77, 24.38], [1.74, 5.2, 21.91], [1.66, 7.36, 19.03]], "largest_force_eV_per_A": 0.059}, "notes_on_the_results": {"warnings": ["The joined cell has rearranged, moving an atom of Nb in NbAs by 2.2 Å, and another search could end elsewhere.", "Alone, the slab of NbAs has rearranged, moving an atom of Nb by 2.1 Å, much as in the joined cell. Its bare levels are that slab's, and the work is measured against it.", "The new slab is one more start, and not a search of the face's reconstructions, and the second joined cell is one more placing. A lower joined cell would have a higher work, and could have another line-up and dipole. The comparison with measurements had each search's own bare slabs and joined cell, so it doesn't test a work that is found this way."]}, "run_times": ["structure search with the learned potential PET-MAD and D3 (112 atoms): 228 s on 16 vCPUs (AMD EPYC).", "r²SCAN+rVV10 relaxation of a slab in our DFT code, 3 runs (72 to 112 atoms): 512 to 2,270 s each on 16 vCPUs (Intel Xeon).", "r²SCAN+rVV10 single point of a slab in our DFT code, 3 runs (40 to 112 atoms): 135 to 758 s each on 16 vCPUs (Intel Xeon).", "r²SCAN+rVV10 relaxation of a slab in our DFT code (40 atoms): 399 s on 16 vCPUs (Intel Xeon).", "r²SCAN+rVV10 single point of a slab in our DFT code, 2 runs (112 atoms): 458 to 463 s each on 16 vCPUs (Intel Xeon).", "r²SCAN+rVV10 single point of a slab in our DFT code, 3 runs (40 to 72 atoms): 103 to 109 s each on 8 vCPUs (AMD EPYC).", "r²SCAN+rVV10 relaxation of a slab in our DFT code (72 atoms): 145 s on 8 vCPUs (AMD EPYC).", "search of a film's placings with the learned potential PET-MAD and D3 (112 atoms): 61 s on 16 vCPUs (AMD EPYC).", "r²SCAN+rVV10 relaxation of a slab in our DFT code (112 atoms): 468 s on 16 vCPUs (AMD EPYC)."]}